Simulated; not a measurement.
{"formula": "Fe7C3", "space_group": "P6_3mc", "property": "magnetic moments under pressure", "method": {"name": "r²SCAN, from cells of slightly less and more volume with the shape and atoms relaxed, at 0 K", "program": "dft", "known_error": "In our tests of r²SCAN on three strongly magnetic metals, the net moment's fall with pressure was within 12% of the measured one in two of them, but three times too small in YFe₂, and in 29 crystals whose d ln m/d ln V was 1 or more, another meta-GGA found no magnetic order in half, and typically differed by a factor of two in the rest."}, "notes": ["The remaining notes are on the crystal's structure and ground state.", "A real form can lie above another if it is made at high pressure or temperature. DFT can also misrank two forms, as r²SCAN puts rutile above anatase, and hcp Co above bcc.", "r²SCAN puts the magnetic metals Cr, Fe and Co too low in energy beside many of their compounds, so one that has been made can seem unstable, most of all where that element is among its competing phases.", "r²SCAN can give a metal moments that are too large, or that the real one lacks, and can choose the wrong order."], "caution": "The crystal's structure or ground state is in some doubt; see the notes after the results.", "structure": {"cell": {"a": 6.839, "c": 4.508}, "sites": [["Fe", "2b", "1/3", "2/3", 0], ["Fe", "6c", 0.1233, 0.8767, 0.1716], ["Fe", "6c", 0.4552, 0.5448, 0.4983], ["C", "6c", 0.1845, 0.8155, 0.7754]], "relaxed_in": "r²SCAN", "starting_structure": "a calculated one from the Materials Project"}, "values": {"log_moment_slope_with_log_volume": 0.71, "hydrostatic_bulk_modulus_GPa": 245}, "measured": ["Measured: bulk modulus 186 GPa (hexagonal, ferromagnetic, 300 K, powder XRD in diamond-anvil cell).", "Measured: bulk modulus 201 GPa (hexagonal, ferromagnetic, 300 K, powder XRD in diamond-anvil cell and multi-anvil press)."], "ground_state": {"method": "r²SCAN", "program": "dft", "energy_above_hull_meV_per_atom": 200, "magnetic_order": "ferromagnetic"}, "notes_on_the_results": {"notes": ["With 2% less and more volume (steps of 0.02 in ln V), and the shape and atoms relaxed, in the same magnetic order, the pressure changes by +5.17 and −4.63 GPa, which is a bulk modulus of 245 GPa. Each 1% of volume changes a by 0.30% and c by 0.40%.", "The integral of the spin density's size, which is 1.69 μB per atom, changes by −1.41% when squeezed and by +1.44% when stretched, so d ln m/d ln V is 0.71. The net moment changes by −0.154 and +0.158 μB per formula unit.", "The remaining notes are on the crystal's structure and ground state.", "Another structure of this formula, one from the Materials Project in space group Pnma, lies 11 meV per atom below the crystal."]}, "run_times": {"this_property": ["r²SCAN relaxation in a fixed cell, 7 runs (20 atoms, 704 k-points, spin-polarised): from 47 s (3 steps) to 67 s (4 steps) on 16 vCPUs (AMD EPYC), summing to 6.8 min."]}}